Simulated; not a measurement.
{"title": "Diffusion of Zn through Ta, as an interstitial", "series": ["Guests in Ta, between the sites", "Zn in elemental metals, between the sites"], "method": "Plane-wave PAW DFT in our DFT code, in a neutral periodic cell of the ideal crystal, of fixed size, at 0 K, with no zero-point energy or spin–orbit coupling. The learned potential PET-OMat-S 1.0 proposed starting structures, and gives none of the values. r²SCAN relaxed them with quicker settings: a 2×2×2 k-mesh, a smearing of 0.2 eV, coarser grids, larger cores for a host's late metals, and plane waves that fade out around 390 eV. r²SCAN's energies are single points at those structures, on a 5×5×5 mesh (interpolated from a coarser one) with that cutoff at 390 eV and a search for lower electronic and magnetic states, and are extrapolated from a smearing of 0.1 eV to none. PBEsol, RPBE and optB86b-vdW gave single points on the coarse mesh, with spin only where r²SCAN has moments and with those structures stretched to each one's own lattice, and take r²SCAN's correction for the mesh. Tantalum has 13 valence electrons.", "search": "The potential found 3 forms and tried 40 paths between them. r²SCAN then made 37 relaxations, screened the saddles that could matter by single points, and made 24 climbing-image elastic bands, from bent starts. No saddle's vibrations were calculated. The search lets the guest push out a host atom that stays near, but adds no other defect to the ideal crystal. This is diffusion through the perfect lattice, while in a real film grain boundaries are often much faster.", "definitions": "The migration barrier is the highest saddle of the lowest path found on which the guest can travel without end, over the defect's lowest form. The highest saddle over the guest's own element is the solution energy plus the barrier. The guest comes from hexagonal close-packed Zn. A relaxation volume is by how much the defect would swell a free crystal, and directions are on the conventional cell's three axes.", "known_errors": "Against measurements, the main method's activation energies, by the lower of both routes, were 24% off on average (0.28 eV, and at worst 56% too low, for Ni in Zr) for 5 fast diffusers in Ti and Zr. Differences between guests in one host were off by 0.26 eV, which is 26% of their mean size, and 6 of the 6 over 0.3 eV had the right sign. That misses our mark for the values. The barrier wasn't checked apart from the other terms. In tests, a final mesh 1.6 times as dense moved 9 barriers by 0.01 eV on average (0.4% of their size, and 0.03 eV at most), and 21 vacancies' formation energies by 0.03 eV on average (1.4% of their size, and 0.13 eV at most). Cells of twice the size moved 14 barriers by 0.09 eV on average (3.0% of their size, and 0.39 eV at most), and 12 vacancies' formation energies by 0.07 eV on average (2.3% of their size, and 0.29 eV at most). VASP in our DFT code's place moved 7 barriers by 0.01 eV on average (0.3% of their size, and 0.02 eV at most), and 4 vacancies' formation energies by 0.01 eV on average (0.3% of their size, and 0.02 eV at most). The search can miss a lower path or form. Of 53 routes that a test searched again, twice as hard and with other potentials, 4 ended with a saddle or a resting form over 0.1 eV lower, and 2 with one that much higher, by up to 23% of the barrier. ", "host": {"name": "Ta", "structure": "body-centred cubic", "space_group": "Im-3m (229)", "r²SCAN lattice constants, Å": [3.305, 3.305, 3.305], "r²SCAN bulk modulus, GPa": 201, "supercell": "108 sites, at least 14.02 Å from their images"}, "values": {"migration barrier, eV": {"r²SCAN": 0.25, "PBEsol": 0.22, "RPBE": 0.22, "optB86b-vdW": 0.22}, "solution energy, eV": {"r²SCAN": 3.71, "PBEsol": 4.13, "RPBE": 3.86, "optB86b-vdW": 4.05}, "highest saddle over the guest's own element, eV": {"r²SCAN": 3.96, "PBEsol": 4.35, "RPBE": 4.07, "optB86b-vdW": 4.27}, "highest saddle over the guest on a host's site, eV": {"r²SCAN": 3.63, "PBEsol": 3.86, "RPBE": 3.66, "optB86b-vdW": 3.78}, "directions": "That barrier is for travel in all three dimensions.", "agreement": "r²SCAN, PBEsol, RPBE and optB86b-vdW put the migration barrier from 0.22 to 0.25 eV, a spread of 12% of r²SCAN's value."}, "rates": {"about": "Each is log₁₀ of a rate in s⁻¹, as ν exp(−E/kT) with that functional's energy. ν is 1.8 THz, the frequency in a sine-shaped well of the limiting hop's r²SCAN height, length and mass. That leaves out the entropy and the number of equivalent hops, which can add two or more decades, and an error of 0.1 eV is 0.75 decades at 400 °C. Where the barrier is under a few kT, this law doesn't hold.", "one interstitial's passages over the highest saddle": {"100 °C": {"r²SCAN": 8.9, "PBEsol": 9.3, "RPBE": 9.4, "optB86b-vdW": 9.4}, "400 °C": {"r²SCAN": 10.4, "PBEsol": 10.6, "RPBE": 10.7, "optB86b-vdW": 10.7}, "800 °C": {"r²SCAN": 11.1, "PBEsol": 11.2, "RPBE": 11.3, "optB86b-vdW": 11.3}}}, "the lowest form, in r²SCAN": {"form": "The guest lies off the sites, 1.43 Å from the nearest. Empty or shared sites: Ta (1.4 Å from the guest), Ta (1.4 Å from the guest). An atom of Ta lies off the sites, 2.33 Å from the guest. An atom of Ta lies off the sites, 2.33 Å from the guest.", "guest's nearest atoms' distances, Å": {"Ta": [2.33, 2.33, 2.76, 2.77, 2.77, 2.77, 2.77, 2.77]}, "guest's Bader charge, e": -0.98, "guest's Bader volume, Å³": 15.5, "guest's moment, μB": 0.0, "relaxation volume, Å³": 20.8, "atoms around the guest (x y z from it, Å)": "Ta -1.33 -1.35 1.35; Ta 1.32 1.36 -1.36; Ta 2.51 -0.82 0.82; Ta 0.81 -2.51 -0.82; Ta -2.51 0.83 -0.83; Ta 0.81 0.82 2.52; Ta -0.82 -0.81 -2.52; Ta -0.82 2.52 0.81"}, "the highest saddle, in r²SCAN": {"on a hop in which": "the guest moves 1.64 Å and an atom of Ta moves 1.06 Å", "guest's nearest atoms' distances, Å": {"Ta": [2.31, 2.41, 2.41, 2.64, 2.66]}, "guest's Bader charge, e": -0.96, "guest's Bader volume, Å³": 15.5, "guest's moment, μB": 0.0, "relaxation volume, Å³": 21.1, "atoms around the guest (x y z from it, Å)": "Ta 1.60 1.67 0.00; Ta -0.93 -0.91 2.03; Ta -0.93 -0.91 -2.03; Ta 0.92 -2.48 0.00; Ta -2.48 0.96 0.00; Ta 2.55 -0.67 1.62; Ta 2.55 -0.67 -1.62; Ta -0.70 2.59 1.62; Ta -0.70 2.59 -1.62; Ta -2.40 -2.37 0.00"}, "path": {"about": "Energies here are r²SCAN's with the quicker settings, over form A, which is the lowest with the final ones. These hops can be repeated without end, and each round advances the guest by 1.65 Å along [0 1 0] on average.", "forms": {"A": {"energy, eV": 0.0, "form": "The guest lies off the sites, 1.43 Å from the nearest. Empty or shared sites: Ta (1.4 Å from the guest), Ta (1.4 Å from the guest). An atom of Ta lies off the sites, 2.33 Å from the guest. An atom of Ta lies off the sites, 2.33 Å from the guest."}}, "hops": [{"from": "A", "to": "A", "in which": "the guest moves 1.64 Å and an atom of Ta moves 1.06 Å", "top, eV": 0.27}]}, "run_times": ["r²SCAN relaxation of the perfect supercell, in our DFT code (108 atoms): 93 s on 16 vCPUs (AMD EPYC).", "r²SCAN single points at the full cutoff, on the fine mesh with a search for lower electronic states, and on the coarse mesh, in our DFT code (108 atoms): 811 s on 16 vCPUs (AMD EPYC).", "single points in PBEsol, RPBE, optB86b-vdW, in our DFT code (108 atoms): 147 s on 8 vCPUs (AMD EPYC).", "relaxations of a reference crystal or molecule in each functional, in our DFT code, 4 runs (1 to 2 atoms): 5 to 12 s each on 8 vCPUs (AMD EPYC).", "a search for forms and paths with the learned potential PET-OMat-S 1.0, which only proposes structures (109 atoms): 657 s on 8 vCPUs (AMD EPYC).", "a stretch of the search for the lowest path, which is many r²SCAN relaxations and elastic bands, in our DFT code, 8 runs (109 atoms): 2,916 to 4,069 s each on 16 vCPUs (AMD EPYC, Intel Xeon, Intel Xeon 6975P-C).", "a stretch of the search for the lowest path, which is many r²SCAN relaxations and elastic bands, in our DFT code (109 atoms): 170 s on one H100.", "r²SCAN single points at the full cutoff, on the fine mesh with a search for lower electronic states, and on the coarse mesh, in our DFT code, 2 runs (109 atoms): 36 to 43 s each on one H100.", "single points in PBEsol, RPBE, optB86b-vdW, in our DFT code (109 atoms): 15 s on one H100."]}